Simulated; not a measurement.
{"title": "A matched pair for the selective deposition of HfO₂: Hf(NMe₂)₄, with aniline as the inhibitor, on W(110) and on H-terminated SiC", "precursor": "Hf(NMe₂)₄ [tetrakis(dimethylamido)hafnium]", "inhibitor": "aniline", "co-reactant": "H₂O [water]", "series": ["Selective deposition: Hf(NMe₂)₄ [tetrakis(dimethylamido)hafnium], after aniline, on two surfaces. The first is bare W(110), and the second is each member in turn"], "method": "Plane-wave PAW DFT, on periodic slabs. Learned potentials quenched any glass and proposed the poses and paths, and r²SCAN+rVV10 refined the lowest, so it gives the structures, bond lengths and charges. The other functionals' energies are single points on those structures, with hybrids only where the slab has a gap. A lower pose or path may exist, and only a few sorts of first reaction were searched. On a layer those were up to three sorts at what is left of the surface, and one attack on the inhibitor.", "known_errors": "Such calculations failed our test of whether they predict a measured selectivity. A kinetic rule, which we fixed beforehand, turned their energies into a call of growth on one surface, on the other, or with no selectivity. It was right for 22 of 50 published cases (44%), where always saying “no selectivity” is right for 25. Of the 25 selective cases it got 6 and had 3 backwards, and it called 9 of the other 25 selective. Where all the functionals agreed it was right for 19 of 38. On 24 further cases it got 11, as does that same guess. This tests the slabs, the energies and that rule together, and says nothing of any one energy's accuracy. The simpler comparisons of rates that are given here weren't tested themselves, and neither they nor the methods' agreement should be read as a forecast of whether or where a film grows. Each surface is one small, ideal patch, which is taken to stay as it is. A rate is that of the most reactive site that was found, however scarce, so a face with few such sites can seem as reactive as one with many. Steps, grain boundaries, dirt, later reactions, the precursor's decomposition in the gas and the growth of nuclei are left out, so a ratio of first steps' rates isn't a film's selectivity. This method's transition states missed our check against measurements: r²SCAN+rVV10 put 18 of 19, mostly of small molecules on silicon and metals, lower against the gas than experiments do, and was off by 0.38 eV on average (76% of their mean size, or 3.7 decades in a rate at 250 °C), and rev-vdW-DF2 by 0.30 eV (59%). A second check judged r²SCAN+rVV10's mean errors by pass marks that we fixed beforehand. Its measurements are mostly of small molecules, and its desorptions mostly of weakly bound ones, near 200 K. The 55 free-energy barriers to desorption from metals were 22% off, mostly too high, which passes, but is no better than guessing one value for all (rev-vdW-DF2 was 30% off, mostly too low, and misses). Without Au and Ag r²SCAN+rVV10's error is 32%, which would miss. The 31 on bare oxides and graphite were 18% off, which passes (rev-vdW-DF2 was 29% off, and misses). The 20 prefactors of desorption were 1.5 decades off, mostly too high, which only just passes, but is no better than guessing one value for all. The 16 free-energy barriers to a first reaction on metals were 26% off, mostly too low, which misses (rev-vdW-DF2 was 26% off, mostly too low, and misses). The 14 free-energy barriers to a layer's decomposition on metals were 51% off, mostly too high, which misses, and is no better than guessing one value for all (rev-vdW-DF2 was 50% off, and misses). The worst was four times too high, in a perfect layer that left its fragments no free site, and 3 more layers gave no value. The 10 chances that a precursor reacts at a collision were 4.2 decades off, too high in 8, which misses, and is no better than guessing one value for all (rev-vdW-DF2 was 4.0 decades off, too high in 8, and misses). About half of those references are our estimates from the dose that saturates a face, whereas the calculation is for its best site. The 12 chances that H₂ or CH₄ reacts at a collision with a metal were 1.6 decades off, too high in 12, which passes (rev-vdW-DF2 was 1.0 decades off, too high in 10, and passes). The 43 full layers' densities were 27% off, which misses. On metals the outcome was right for 42 of 43 molecules that react on heating, and 18 of 27 that leave whole, which misses. Another 5 of its slowest cases hadn't ended. No rate was checked for a precursor of Mo, Ru or Hf, on a native oxide, or for any precursor on a layer.", "definitions": "Energies are electronic ones, in eV, with no zero-point term. A binding energy, a top and a reaction energy count from the surface and the molecule apart, and are negative where they lie lower. A reaction's top is its highest saddle, or what stands in for one, and its products may lie higher still. Its barrier is that top above the whole molecule's bound state, as it's given. No barrier was searched between that state and the gas or a path's start, so the desorption barrier is taken as the binding's size. A reaction's values are those of the site where its path was followed, and its product may lie lower at another. A table of the fastest reaction's rates takes each method's own fastest at each temperature. But on a layer each reaction's way in from the gas was followed too, and gives the top where it's the harder step. A layer's loss counts from the intact layer, with any co-reactant apart. It's that of one of the better-held molecules, so a weaker one may go sooner, and the last ones later. A method that has no value for it is given r²SCAN+rVV10's in the fates. Those and the uptakes are a freshly dosed layer's, before any co-reactant. A star marks what is bound to the surface, and ·H a molecule or ligand that has taken up a hydrogen.", "rates": {"about": "Rates are by transition-state theory, from each named method's energies on r²SCAN+rVV10's structures, with a value for each temperature. The spread is the range of the methods' logarithms. rev-vdW-DF2 and optB88-vdW are close kin, so their agreement shows little. Gases are ideal, with their translation, rigid rotation, symmetry number and spin. Calculated vibrations are r²SCAN+rVV10's harmonic ones, of the whole molecule and of the surface's light atoms that it engages. A small imaginary one counts as real, and any under 50 cm⁻¹ is raised to that. Estimated vibrations come from a rule of ours, which turns a gas's rigid motions into soft vibrations and is fitted to calculated ones, so their prefactors are only typical ones. On 919 calculated states, most of them outside that fit, it misses the free energy's thermal part by 12% on average (about 13-fold in a rate at 280 °C), and by far more with bulky ligands, so it's shifted to match a like calculated state where there is one. For a bulky precursor that is bonded or reacting on an insulator's layer, that shift instead comes from fits of ours to how tightly its structure is held, made on about 4,000 calculated states. With each face left out in turn, they miss those states' thermal part by 5% on average (about threefold in a rate at 250 °C). They're less sure in the most crowded states, and at a top that is no saddle. On a conductor's layer the same fits are used, and are less sure, since they were made on insulators. They're corrected there by half of their mean miss on the clean face, for that precursor or else for others. Every site is taken to cover 0.2 nm², to match the calculated one, to ignore its neighbours and to trap each molecule that strikes it while it's empty. Desorption follows from that by detailed balance. “At once” marks a constant over kT/h, about 10¹³ s⁻¹, where this theory fails and no spread is given. A reaction's rate is how fast an unreacted site is converted for good, if that were its only reaction. A product can fall back until its by-product leaves, or until a further step uses it up, which is assumed to take a second. Only the time that a site spends unreacted is counted, so a rate can exceed that step's. A layer's group that leaves as a molecule counts as lost only once it's in the gas. An H atom that splits off an arriving molecule on a metal is assumed not to return. The rate includes the wait for a molecule, so it can't exceed the collisions, and methods that all reach that limit may still differ on the barrier. Tunnelling, other conformers and a weakly bound molecule's free gliding are left out, so the spread isn't the whole error. These are single steps on an ideal face, and not rates of growth.", "celsius": [150, 250, 350], "pressures_Pa": {"precursor": 10, "inhibitor": 100, "co-reactant": 100}}, "surfaces": {"W(110)": {"is": "bare W(110)", "work_function_eV": {"r²SCAN+rVV10": 4.99}}, "H-terminated SiC": {"is": "4H-SiC(0001), with one H on each top Si atom", "note": "It ends on a hexagonally stacked bilayer, which is one of this polytype's two sorts of terrace.", "slab's_band_edges_from_the_vacuum_eV": {"r²SCAN+rVV10": {"highest_filled": -6.14, "lowest_empty": -3.3}, "HSE06-D3(BJ)": {"highest_filled": -6.51, "lowest_empty": -3.08}}}}, "precursor_on_the_clean_surfaces": {"W(110)": {"cell": "1.13 nm², 64 atoms before the gas, 3×3 k-points and 510 eV", "whole_molecule": {"held_by": "3 bonds between its Hf and the face's W and 3 bonds between its N and the face's W", "shortest_distances_Å": {"its Hf to the face's W": 2.97, "its N to the face's W": 2.3}, "its_most_stretched_bond": "Hf–N, by 7%", "bader_charge_of_the_bound_molecule_e": -0.37, "binding_energy_eV": {"r²SCAN+rVV10": -4.02, "rev-vdW-DF2": -3.41, "optB88-vdW": -3.36, "spread": "0.66 eV (16%)"}, "vibrations": "calculated", "desorption": {"log10_prefactor_per_second_at_250_C": 23.8, "log10_rate_constant_per_second": {"r²SCAN+rVV10": [-23.7, -14.6, -8.5], "rev-vdW-DF2": [-16.6, -3.6], "optB88-vdW": [-15.9, -8.3, -3.2]}}}, "fastest_reaction_by_r²SCAN+rVV10_at_250_C": {"equation": "Hf(NMe₂)₄ → C₈H₂₃HfN₄* + H*, by C–H scission", "sort": "scission of one of its C–H bonds", "lengths_at_its_top_Å": {"C–H, parting": 1.48}, "bader_charge_of_the_gas's_atoms_at_its_end_e": -1.24, "reaction_energy_eV": {"r²SCAN+rVV10": -4.89, "rev-vdW-DF2": -4.13, "optB88-vdW": -3.96, "spread": "0.93 eV (19%)"}, "vibrations": "calculated", "log10_prefactor_per_second_at_250_C": 13.2}, "other_reactions": [{"equation": "Hf(NMe₂)₄ → Hf(NMe₂)₃* + NMe₂*", "doubts": ["Some of these results are doubtful; see the notes after them."], "r²SCAN+rVV10": {"reaction_energy_eV": -4.24}, "notes_on_the_results": {"doubts": ["At 250 °C its product mostly falls back.", "One of its bonds parts where no saddle was located, so its saddle is that of another stage."]}}]}, "H-terminated SiC": {"cell": "0.98 nm², 120 atoms before the gas, 1×1 k-points and 510 eV", "whole_molecule": {"held_by": "no bond or hydrogen bond, going by distances", "shortest_distances_Å": {"its H to the face's H": 2.32}, "bader_charge_of_the_bound_molecule_e": -0.01, "binding_energy_eV": {"r²SCAN+rVV10": -0.59, "rev-vdW-DF2": -0.56, "optB88-vdW": -0.83, "HSE06-D3(BJ)": -0.8, "ωB97M-V": -0.74, "spread": "0.27 eV (46%)"}, "vibrations": "calculated", "desorption": {"log10_rate_constant_per_second": {"r²SCAN+rVV10": ["at once", "at once", "at once"], "rev-vdW-DF2": ["at once", "at once", "at once"], "optB88-vdW": [12.1, "at once"], "HSE06-D3(BJ)": [10.8, 12.4, "at once"], "ωB97M-V": [11.4, 12.9, "at once"]}}}, "fastest_reaction_by_r²SCAN+rVV10_at_250_C": {"equation": "Si–H* + Hf(NMe₂)₄ → Si–Hf(NMe₂)₃* + HNMe₂", "doubts": ["Some of these results are doubtful; see the notes after them."], "sort": "exchange of its NMe₂ with the face's Si–H", "lengths_at_its_top_Å": {"Si–H, parting": 3.18, "H–N, forming": 1.03, "Hf–Si, forming": 3.37}, "reaction_energy_with_the_by_product_in_the_gas_eV": {"r²SCAN+rVV10": 0.38, "rev-vdW-DF2": 0.35, "optB88-vdW": 0.19, "HSE06-D3(BJ)": -0.05, "ωB97M-V": 0.16, "spread": "0.43 eV (113%)"}, "vibrations": "calculated and estimated", "log10_prefactor_per_second_at_250_C": 9.9, "notes_on_the_results": {"doubts": ["A constrained structure stands in for its transition state, so its rate is rough."]}}, "other_reactions": [{"equation": "Si–H* + Hf(NMe₂)₄ → Si–NMe₂* + HfH(NMe₂)₃", "r²SCAN+rVV10": {"reaction_energy_with_the_by_product_in_the_gas_eV": 0.81}}]}}, "inhibitor_on_the_clean_surfaces": {"W(110)": {"cell": "1.13 nm², 64 atoms before the gas, 3×3 k-points and 510 eV", "whole_molecule": {"held_by": "10 bonds between its C and the face's W and 1 bond between its N and the face's W", "shortest_distances_Å": {"its C to the face's W": 2.19, "its N to the face's W": 2.28}, "its_most_stretched_bond": "C–C, by 6%", "bader_charge_of_the_bound_molecule_e": -1.12, "binding_energy_eV": {"r²SCAN+rVV10": -3.68, "rev-vdW-DF2": -3.2, "optB88-vdW": -2.91, "spread": "0.77 eV (21%)"}, "vibrations": "calculated", "desorption": {"log10_prefactor_per_second_at_250_C": 19.5, "log10_rate_constant_per_second": {"r²SCAN+rVV10": [-24.6, -16.1], "rev-vdW-DF2": [-18.8, -11.5], "optB88-vdW": [-15.3, -8.7, -4.2]}}}, "fastest_reaction_by_r²SCAN+rVV10_at_250_C": {"equation": "aniline → NHPh* + H*, by N–H scission", "doubts": ["Some of these results are doubtful; see the notes after them."], "sort": "scission of its N–H bond", "lengths_at_its_top_Å": {"N–H, parting": 1.38}, "bader_charge_of_the_gas's_atoms_at_its_end_e": -1.82, "barrier_eV": {"r²SCAN+rVV10": 0.92, "optB88-vdW": 0.91}, "top_eV": {"r²SCAN+rVV10": -2.77, "rev-vdW-DF2": -2.31, "optB88-vdW": -2.0, "spread": "0.77 eV (28%)"}, "reaction_energy_eV": {"r²SCAN+rVV10": -3.94, "rev-vdW-DF2": -3.4, "optB88-vdW": -3.14, "spread": "0.80 eV (20%)"}, "vibrations": "calculated", "log10_prefactor_per_second_at_250_C": 13.5, "notes_on_the_results": {"doubts": ["By r²SCAN+rVV10 at 250 °C its H could return within a second, so its rate holds only if that H is carried off.", "Its reaction energy is that of a lower form of the product, to which no way was calculated."]}}, "log10_rate_of_the_fastest_reaction_per_site_per_second": {"r²SCAN+rVV10": [4.4, 5.3, 5.3], "rev-vdW-DF2": [4.8, 5.3, 5.3], "optB88-vdW": [4.5, 5.3, 5.3], "spread": [0.4, 0.0, 0.0]}, "other_reactions": [{"equation": "aniline → C₆H₆N* + H*, by C–H scission", "r²SCAN+rVV10": {"top_eV": -2.75, "reaction_energy_eV": -3.82}}]}, "H-terminated SiC": {"cell": "0.98 nm², 120 atoms before the gas, 1×1 k-points and 510 eV", "whole_molecule": {"held_by": "no bond or hydrogen bond, going by distances", "shortest_distances_Å": {"its C to the face's H": 2.81}, "bader_charge_of_the_bound_molecule_e": 0.01, "binding_energy_eV": {"r²SCAN+rVV10": -0.46, "rev-vdW-DF2": -0.43, "optB88-vdW": -0.57, "HSE06-D3(BJ)": -0.58, "ωB97M-V": -0.57, "spread": "0.15 eV (33%)"}, "vibrations": "calculated", "desorption": {"log10_prefactor_per_second_at_250_C": 16.4, "log10_rate_constant_per_second": {"r²SCAN+rVV10": [12.2, 13.0, "at once"], "rev-vdW-DF2": [12.6, "at once", "at once"], "optB88-vdW": [10.8, 11.9, 12.6], "HSE06-D3(BJ)": [10.7, 11.8, 12.5], "ωB97M-V": [12.0, 12.7]}}}, "fastest_reaction_by_r²SCAN+rVV10_at_250_C": {"equation": "Si–H* + aniline → Si–NHPh* + H₂", "sort": "coupling of its N–H with the face's Si–H, which frees H₂", "lengths_at_its_top_Å": {"Si–H, parting": 2.46, "N–H, parting": 1.15, "H–H, forming": 1.15, "N–Si, forming": 1.9}, "barrier_eV": {"r²SCAN+rVV10": 2.05, "rev-vdW-DF2": 2.02, "optB88-vdW": 2.15, "HSE06-D3(BJ)": 1.96, "ωB97M-V": 2.19, "spread": "0.23 eV (11%)"}, "top_eV": {"r²SCAN+rVV10": 1.59, "rev-vdW-DF2": 1.59, "optB88-vdW": 1.57, "HSE06-D3(BJ)": 1.38, "ωB97M-V": 1.62, "spread": "0.24 eV (15%)"}, "reaction_energy_with_the_by_product_in_the_gas_eV": {"r²SCAN+rVV10": -0.29, "rev-vdW-DF2": -0.27, "optB88-vdW": -0.39, "HSE06-D3(BJ)": -0.38, "ωB97M-V": -0.41, "spread": "0.14 eV (48%)"}, "desorption_barrier_of_the_by_product_eV": {"r²SCAN+rVV10": 0.05, "rev-vdW-DF2": 0.06, "optB88-vdW": 0.08, "HSE06-D3(BJ)": 0.07, "ωB97M-V": 0.06, "spread": "0.03 eV"}, "vibrations": "calculated", "log10_prefactor_per_second_at_250_C": 11.3}, "log10_rate_of_the_fastest_reaction_per_site_per_second": {"r²SCAN+rVV10": [-18.6, -15.1, -12.6], "rev-vdW-DF2": [-18.6, -15.1, -12.6], "optB88-vdW": [-18.4, -14.9, -12.5], "HSE06-D3(BJ)": [-16.1, -13.0], "ωB97M-V": [-18.9, -15.3]}}}, "inhibitor_layers": {"W(110)": {"form": "a layer of C₆H₆N from aniline, held by N–W and C–W bonds (aniline → C₆H₆N* + ½ H₂)", "molecules_in_the_cell": 4, "molecules_per_nm2": 2.7, "height_Å": 3.5, "bonds_to_the_face": {"N–W": {"for_each_molecule": 2.0, "mean_Å": 2.21}, "C–W": {"for_each_molecule": 6.0, "mean_Å": 2.4}}, "share_of_the_face_hidden_from_above": 0.9, "widest_opening_from_above_Å": 1.9, "widest_opening_with_one_missing_Å": 4.2, "energy_of_adding_the_first_eV": {"r²SCAN+rVV10": -3.16, "rev-vdW-DF2": -2.84, "optB88-vdW": -2.62, "spread": "0.54 eV (17%)"}, "loss_by_H₂O": {"equation": "C₆H₆N* + H₂O → aniline + OH*", "doubts": ["Some of these results are doubtful; see the notes after them."], "note": "In r²SCAN+rVV10 its top is crossed far faster than this, and the rate is set by the escape of what leaves.", "vibrations": "calculated", "notes_on_the_results": {"doubts": ["The layer is crowded, in that its weakest molecule gains 1.6 eV less than a lone one in r²SCAN+rVV10. Any one molecule's loss can relieve that, so a fast loss may only thin the layer."]}}}, "H-terminated SiC": {"no_layer": "No layer was built, since by r²SCAN+rVV10 the whole molecule leaves within a second even at 100 °C, and no reaction that was found would leave a lasting product within an hour at 1 kPa and up to 400 °C."}}, "precursor_on_a_full_layer": {"W(110)": {"cell": "1.48 nm², with 136 atoms in the slab and its layer, 2×2 k-points and a cutoff of 510 eV", "whole_molecule": {"held_by": "no bond or hydrogen bond, going by distances", "shortest_distances_Å": {"its H to an inhibitor's H": 2.1}, "height_of_its_Hf_above_the_undisturbed_layer's_highest_heavy_atom_Å": 1.7, "bader_charge_of_the_bound_molecule_e": -0.01, "binding_energy_eV": {"r²SCAN+rVV10": -0.97, "rev-vdW-DF2": -0.82, "optB88-vdW": -1.12, "spread": "0.30 eV (31%)"}, "vibrations": "estimated", "desorption": {"log10_prefactor_per_second_at_250_C": 19.1, "log10_rate_constant_per_second": {"r²SCAN+rVV10": [10.8, 12.1], "rev-vdW-DF2": [10.6, 12.3, "at once"], "optB88-vdW": [7.1, 11.0]}}}, "fastest_reaction_by_r²SCAN+rVV10_at_250_C": {"equation": "Hf(NMe₂)₄ → C₈H₂₃HfN₄* + H*, by C–H scission", "doubts": ["Some of these results are doubtful; see the notes after them."], "sort": "scission of one of its C–H bonds", "lengths_at_its_top_Å": {"C–H, parting": 1.63}, "barrier_eV": {"r²SCAN+rVV10": 1.0, "rev-vdW-DF2": 1.15, "optB88-vdW": 1.25, "spread": "0.25 eV (25%)"}, "top_eV": {"r²SCAN+rVV10": 0.03, "rev-vdW-DF2": 0.33, "optB88-vdW": 0.13, "spread": "0.30 eV"}, "reaction_energy_eV": {"r²SCAN+rVV10": -0.86, "rev-vdW-DF2": -0.47, "optB88-vdW": -0.64, "spread": "0.39 eV (45%)"}, "vibrations": "estimated", "log10_prefactor_per_second_at_250_C": 11.6, "notes_on_the_results": {"doubts": ["By r²SCAN+rVV10 at 250 °C its H could return within a second, so its rate holds only if that H is carried off.", "Its saddle wasn't followed down to the reactants and the products.", "The search moved inhibitors by up to 1.9 Å across the face, and the energies include that. No barrier to those moves was calculated, so the layer may block more than this shows."]}}, "log10_rate_of_the_fastest_reaction_per_site_per_second": {"r²SCAN+rVV10": [-2.8, -3.0, -3.0], "rev-vdW-DF2": [-6.4, -5.9, -5.5], "optB88-vdW": [-4.0, -4.0, -3.9], "spread": [3.6, 2.9, 2.5]}, "other_reactions": [{"equation": "Hf(NMe₂)₄ → Hf(NMe₂)₃* + NMe₂*", "doubts": ["Some of these results are doubtful; see the notes after them."], "r²SCAN+rVV10": {"top_eV": 0.53, "reaction_energy_eV": -0.54}, "notes_on_the_results": {"doubts": ["At 250 °C its product mostly falls back.", "The search moved inhibitors by up to 2.3 Å across the face, and the energies include that. No barrier to those moves was calculated, so the layer may block more than this shows."]}}, {"equation": "[C₆H₅N]H* + Hf(NMe₂)₄ → [C₆H₅N]Hf(NMe₂)₃* + HNMe₂, where the inhibitor's group is in square brackets", "r²SCAN+rVV10": {"reaction_energy_with_the_by_product_in_the_gas_eV": -0.62}}]}}, "precursor_on_a_layer_with_one_molecule_missing": {"W(110)": {"cell": "1.48 nm², with 123 atoms in the slab and its layer, 2×2 k-points and a cutoff of 510 eV", "whole_molecule": {"held_by": "hydrogen bonding of its N to an inhibitor's H", "shortest_distances_Å": {"its N to an inhibitor's H": 2.35}, "height_of_its_Hf_above_the_undisturbed_layer's_highest_heavy_atom_Å": 2.6, "bader_charge_of_the_bound_molecule_e": -0.05, "binding_energy_eV": {"r²SCAN+rVV10": -1.08, "rev-vdW-DF2": -0.88, "optB88-vdW": -1.17, "spread": "0.29 eV (27%)"}, "vibrations": "estimated", "desorption": {"log10_prefactor_per_second_at_250_C": 19.1, "log10_rate_constant_per_second": {"r²SCAN+rVV10": [9.8, 11.3], "rev-vdW-DF2": [10.0, 11.7, 12.9], "optB88-vdW": [6.4, 8.9, 10.5]}}}, "fastest_reaction_by_r²SCAN+rVV10_at_250_C": {"equation": "[C₆H₅N]H* + Hf(NMe₂)₄ → [C₆H₅N]Hf(NMe₂)₃* + HNMe₂, where the inhibitor's group is in square brackets", "sort": "an attack at the inhibitor's own N–H", "lengths_at_its_top_Å": {"N–H, parting": 1.43, "H–N, forming": 1.23, "Hf–N, forming": 3.92}, "barrier_eV": {"r²SCAN+rVV10": 0.61, "rev-vdW-DF2": 0.56, "optB88-vdW": 0.63, "spread": "0.07 eV (11%)"}, "top_eV": {"r²SCAN+rVV10": -0.47, "rev-vdW-DF2": -0.31, "optB88-vdW": -0.54, "spread": "0.23 eV (49%)"}, "reaction_energy_with_the_by_product_in_the_gas_eV": {"r²SCAN+rVV10": -1.25, "rev-vdW-DF2": -0.98, "optB88-vdW": -1.15, "spread": "0.27 eV (22%)"}, "desorption_barrier_of_the_by_product_eV": "The products lie under 0.1 eV higher apart than where the path ended, which may be a strained state.", "vibrations": "estimated", "log10_prefactor_per_second_at_250_C": 11.6}, "log10_rate_of_the_fastest_reaction_per_site_per_second": {"r²SCAN+rVV10": [2.6, 1.4, 0.6], "rev-vdW-DF2": [0.8, -0.1, -0.6], "optB88-vdW": [3.4, 2.1, 1.2], "spread": [2.6, 2.2, 1.8]}, "other_reactions": [{"equation": "Hf(NMe₂)₄ → C₈H₂₃HfN₄* + H*, by C–H scission", "r²SCAN+rVV10": {"top_eV": -0.4, "reaction_energy_eV": -1.73}}]}}, "comparison": {"about": "These are calculated steps on ideal slabs, and no forecast of whether or where a film grows, even where the methods agree. A rule that we built on such steps called 22 of 50 published cases of selective deposition rightly (44%), where always saying “no selectivity” gets 25. What follows comes from the same states as the rates above. The precursor's uptake is how often an empty site gains it for at least a second. Where the bound molecule stays that long, every collision is assumed to count, less any that a calculated saddle before that state turns back. Otherwise it's the collisions times the chance of its likeliest reaction that leaves its central atom there. It has a range where a product can fall back or carry that atom off, or where the whole molecule, if it ignored its neighbours, would fill most sites but leaves within a second, as the further step that uses that state up takes a second or no time. Where r²SCAN+rVV10 has a by-product leave within that second, its calculated exit is the further step, and gives no range. By our own criterion the inhibitor stays where a lone molecule takes the layer's form within 100 s at 100 Pa, and then can't return to the gas within a second. A form that loses an H to a metal, or an acidic one to a bare metallic nitride's N or a metal's adsorbed O (whose hop to the metal is assumed), stays instead unless it's over 0.2 eV uphill in free energy, with that H adsorbed or gone as H₂ at 0.1 Pa, and always where we lack the H's energy. The layer is then taken to be complete, unless heat removes one of its molecules, or takes one over the top of a scission on a metal (other than a β hydrogen's), within a second, which may only thin it, and the precursor then has no rate. Nor has it where a form that wouldn't last crosses such a top, or loses one of two fragments other than H, sooner than it returns to the gas. Otherwise, where no form stays the surface is taken to be clean, though a few molecules may still break there, and where only another form does, whose layer wasn't calculated, the precursor has no rate. A layer is full by our own cut-off on what a further molecule gains, and a missing molecule's site is as it was before the inhibitor came. Further bonds, cross-links and reactions of a molecule's leftover ligands are left out, and only a few sorts of loss were searched. A form that has given off a by-product is assumed not to return, though on a hydroxylated oxide it might, by taking a neighbouring OH's proton.", "the_inhibitor's_fate": {"W(110)": {"note": "These leave out its decomposition, which has no calculated rate.", "r²SCAN+rVV10": ["stays unless it decomposes", "stays unless it decomposes", "stays unless it decomposes"], "rev-vdW-DF2": ["stays unless it decomposes", "stays unless it decomposes", "stays unless it decomposes"], "optB88-vdW": ["stays unless it decomposes", "stays unless it decomposes", "stays unless it decomposes"]}, "H-terminated SiC": {"r²SCAN+rVV10": ["reacts too slowly to stay", "reacts too slowly to stay", "reacts too slowly to stay"], "rev-vdW-DF2": ["reacts too slowly to stay", "reacts too slowly to stay", "reacts too slowly to stay"], "optB88-vdW": ["reacts too slowly to stay", "reacts too slowly to stay", "reacts too slowly to stay"], "HSE06-D3(BJ)": ["reacts too slowly to stay", "reacts too slowly to stay", "reacts too slowly to stay"], "ωB97M-V": ["reacts too slowly to stay", "reacts too slowly to stay", "reacts too slowly to stay"]}}, "log10_of_the_precursor's_uptake_on_W(110)_over_that_on_H-terminated SiC": {"without the inhibitor": {"rev-vdW-DF2": [15.1, 14.0, 13.2], "optB88-vdW": [12.3, 11.8, 11.3]}}, "at_250_C": {"the inhibitor": "By r²SCAN+rVV10, on W(110) the inhibitor stays unless it decomposes, and on H-terminated SiC it reacts too slowly to stay. On W(110) no rate is given for the layer's loss by heat.", "without the inhibitor": "By r²SCAN+rVV10, on W(110) the precursor binds by 4.0 eV and stays, and is assumed to be taken up at every collision, which is an upper limit, as any barrier on its way in is left out. On H-terminated SiC the precursor is taken up by reacting (Si–H* + Hf(NMe₂)₄ → Si–Hf(NMe₂)₃* + HNMe₂), at very roughly 10^-9 s⁻¹. On H-terminated SiC the top is no saddle, so the rate is rough. Its calculated uptake is at least tenfold faster on W(110) by all 3 methods."}}, "run_times": {"about": "Measured hours of all the calculations that this pair draws on, most of which other records share. A card is a GPU.", "programs": ["dft", "dft", "PET-MAD-S 1.6.0", "simple-dftd3 1.7"], "r²SCAN+rVV10": {"core_hours": 1067.82}, "rev-vdW-DF2": {"core_hours": 136.82}, "optB88-vdW": {"core_hours": 147.05}, "HSE06-D3(BJ)": {"core_hours": 14.85}, "ωB97M-V": {"core_hours": 33.12, "card_hours": 0.01}, "searches, and other runs": {"core_hours": 449.6, "card_hours": 0.25}}}